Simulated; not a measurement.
{"formula": "Y3Ni2In3", "space_group": "P-62m", "property": "orbital make-up of the electronic states", "method": {"name": "r²SCAN, with Löwdin's projections of the states", "program": "our DFT code", "known_error": "In our tests on 61 crystals, our DFT code and VASP agreed within 0.05 eV on a centre and 1 point on a share nine times in ten, but another choice of orbitals often changes a share by 10 to 60% of itself, and typically moves a centre by 0.1 eV, or by 0.3 for an early metal's d and 0.7 for a metal's p."}, "notes": ["Our DFT code projects the states on free atoms' orbitals, made orthogonal by Löwdin's method, and our own script averages over energy, so counts and shares are approximate.", "A shell's centre is the mean energy of the middle 80% of its filled states, over all its element's atoms, and its marks are the means around their 10% and 90% points. Its count includes its share of the bonds, so a formally empty shell has one too.", "Energies are from the Fermi level, and states are counted down to −12 eV, or −17 for Y 4d, In 5s and In 5p. A shell may have gaps between its marks, so its centre is a mean and needn't be a level. Weight in a distant band can pull a mark far out, and the centre too.", "Densities of states are of both spins, and are converged to about 5%, except beside narrow peaks and in dips. Those at the Fermi level are averaged over about 0.1 eV, so beside a steep edge they take in its tail.", "The rest of the states lies in shells that aren't named, such as most elements' outer s, or in no orbital, as between the atoms. Most metals' empty p shells aren't projected on, so their neighbours' counts and shares take in part of that weight.", "The d shell of Y is wide enough to take in part of the neighbours' states, so its weight in the filled states and at the Fermi level can be too high.", "These states are calculated without spin–orbit coupling, which would split In 5p."], "values": {"filled_shells": {"Y 4d": {"electrons_per_atom": 2.2, "centre_eV": -2.05, "lower_mark_eV": -5.1, "upper_mark_eV": -0.3}, "Ni 3d": {"electrons_per_atom": 8.9, "centre_eV": -1.7, "lower_mark_eV": -2.3, "upper_mark_eV": -1.0}, "In 5s": {"electrons_per_atom": 1.1, "centre_eV": -5.79, "lower_mark_eV": -7.7, "upper_mark_eV": -2.5}, "In 5p": {"electrons_per_atom": 2.3, "centre_eV": -2.29, "lower_mark_eV": -5.7, "upper_mark_eV": -0.4}}, "states_at_the_fermi_level_per_eV_per_atom": 0.64, "mean_states_per_eV_per_atom_in_ranges_from_the_fermi_level": {"−1.5 to 0 eV": 0.89, "−0.3 to 0 eV": 0.67, "0 to 0.3 eV": 0.56, "0 to 1.5 eV": 0.54}, "shares_at_the_fermi_level_percent": {"Y 4d": 45, "In 5p": 28, "Ni 3d": 14, "In 5s": 2, "the rest": 10}, "states_at_the_fermi_level_per_eV_per_atom_of_its_element": {"Y 4d": 0.77, "Ni 3d": 0.37, "In 5s": 0.034, "In 5p": 0.49}}, "structure": {"cell": {"a": 7.466, "c": 3.646}, "sites": [["Y", "3f", 0.4199, 0, 0], ["Ni", "2d", "1/3", "2/3", 0.5], ["In", "3g", 0.7617, 0, 0.5]], "relaxed_in": "r²SCAN", "starting_structure": "a calculated one from the Alexandria database"}, "ground_state": {"method": "r²SCAN", "program": "our DFT code", "energy_above_hull_meV_per_atom": 48, "magnetic_order": "none"}, "notes_on_the_results": {"notes": ["Within 1.5 eV of the Fermi level the density of states, per eV and atom and averaged over about 0.1 eV, is highest (2.35) at the lower end of that range. Within 1.5 eV of the Fermi level it is lowest (0.46) at +0.65 eV."]}, "run_times": {"this_property": ["Our DFT code, r²SCAN single point with density of states (8 atoms, 360 k-points, 1,800-point k-mesh for the density of states): 68 s on 4 vCPUs (AMD EPYC)."]}}